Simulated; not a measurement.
{"formula": "HoNiAl2", "space_group": "Cmcm", "property": "surface energy and work function", "of": {"face": "(0 1 0)", "termination": "Ho, with 2 Al at 0.99 Å beneath it as cut"}, "method": {"name": "r²SCAN on a slab", "program": "our DFT code", "known_error": "In our r²SCAN tests, work functions were 0.2 eV too low on average and up to 0.7 (37 faces of 16 crystals), and five elements' mean surface energies within 21% of measurement; compounds' are untested."}, "notes": ["The slab has no spin, so any moment that Ni would take up at the face is left out.", "The surface stress is rough: in our test on one face of a metal, it went from 0.8 to 1.9 N/m with the mesh and the thickness.", "The cut breaks 29.2 Ho–Al (3.28 Å), 7.3 Ho–Ho (3.63 Å) and 7.3 Ho–Ni (2.80 Å) bonds per nm², for the two new faces together.", "The slab is bare and stoichiometric. A learned potential (PET-OMat) chose its cut and starting positions, from which r²SCAN relaxed it. A reconstruction may have been missed, and no other thickness was tried.", "The remaining notes are on the crystal's structure and ground state.", "Ho is calculated as trivalent, with its 4f electrons held in the core, so their moment and levels are left out. Its PAW file is pslibrary's, regenerated with an added f projector that was set by agreement with VASP."], "structure": {"cell": {"a": 4.022, "b": 10.138, "c": 6.823}, "sites": [["Ho", "4c", 0, 0.0605, 0.25], ["Ni", "4c", 0, 0.7844, 0.25], ["Al", "8f", 0, 0.3413, 0.0549]], "relaxed_in": "r²SCAN", "starting_structure": "a calculated one from the Materials Project", "slab": {"atoms": 24, "thickness_A": 15.2, "surface_cell": {"a": 4.02, "b": 6.82, "gamma": 90.0}}}, "values": {"surface_energy_J_per_m2": 1.49, "work_function_eV": 2.77, "tensile_surface_stress_averaged_over_directions_N_per_m": 0.3, "outer_atoms_move_out_from_slab_middle_A": {"Ho": -0.18}}, "ground_state": {"method": "r²SCAN", "program": "our DFT code", "energy_above_hull_meV_per_atom": 0, "magnetic_order_without_4f_moments": "none"}, "run_times": {"this_property": ["The learned potential PET-OMat, first guess at the structure, which DFT may not use (8 atoms): 6 s on 4 vCPUs (AMD EPYC).", "The learned potential PET-OMat, screening and relaxations of candidate slabs, 3 runs (at most 112 atoms): from 30 s (1 face) to 2.2 min (14 faces) on 16 vCPUs, summing to 3.3 min.", "Our DFT code, r²SCAN relaxation in a fixed cell, 3 runs (cell with vacuum): from 16 s (16 atoms, 81 k-points, 4 steps) to 68 s (48 atoms, 24 k-points, 6 steps) on 16 vCPUs (AMD EPYC), summing to 1.9 min.", "Our DFT code, r²SCAN single point, 6 runs: from 17 s (8 atoms, 1,960 k-points) to 49 s (48 atoms, 48 k-points, cell with vacuum) on 16 vCPUs (AMD EPYC), summing to 3.4 min.", "Together these used 2.3 vCPU-hours.", "These runs were for 3 cuts of its faces together."]}}